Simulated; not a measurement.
{"compound": "Nb(NtBu)(NMe2)3", "formula": "C10H27N4Nb", "g_per_mol": 296.3, "ligands_with_charges_guessed_from_their_bond_lengths": {"NtBu": "CC(C)(C)[N-2], bound by 1 N", "NMe2": "C[N-]C, bound by 1 N"}, "crystal": "The start is a measured structure (at 111 K, Baunemann et al., 2008, doi:10.1039/b719688a; COD 7003791). Some of its sites were disordered, and only one of each was kept. As it's used here, it's in R-3 and is made of molecules, with 2 C10H27N4Nb in a primitive cell.", "method": "Plane-wave PAW DFT in VASP 6.6.1, at 520 eV, without spin–orbit coupling. rev-vdW-DF2 relaxed the crystal, with its cell and in its starting symmetry unless a mode at Γ proved clearly unstable, and the free molecule. r²SCAN-D4, r²SCAN+rVV10 and, in all but the dearest crystals, PBE0-D4 are single points on those structures. The compound is taken to stay this crystal and to evaporate whole: melting, other crystal forms, the loss of a ligand and decomposition weren't calculated, so a value doesn't show that it can be sublimed. Each molecule is in a cube that keeps it over 9 Å from its images, with a dipole correction. The crystal's k-mesh is 2×2×2 for its energies, in a primitive cell of 9.6×9.6×9.6 Å. PBE0's exact exchange is cut off at 7 Å in both phases. No larger or smaller molecule was tried in the vapour. Every method shares rev-vdW-DF2's harmonic vibrations. The crystal has no thermal expansion or disorder, which overstates the entropy of sublimation and the pressure. The gas is ideal, with one conformer and any mirror image. Above its melting point the real pressure is the liquid's, which is lower. The vibrations come from finite differences, of 0.015 Å in the gas and 0.015 Å in the crystal, in a cell of 336 atoms at one k-point, with Phonopy and no dipole–dipole correction. Imaginary modes count as real, and none as under 8 cm⁻¹. By our own approximation, each group that can turn has a weak further spring, so that its entropy tends to a free rotor's and doesn't grow without limit.", "known_errors": ["In a check against measurements, rev-vdW-DF2 met our marks for enthalpies and temperatures, but missed our mark for changes between like compounds. They're mostly halides, carbonyls, cyclopentadienyls and β-diketonates, with no amide or alkoxide. Some vibrations, single points and gases' shapes were redone after its first scores.", "On 69 measured crystals the enthalpy's mean error was 13% in rev-vdW-DF2, 13% in r²SCAN-D4, 19% in r²SCAN+rVV10 and 11% in PBE0-D4, with biases of +8%, +3%, +17% and +3%. Part of that is the measurements', as two of one compound differ by 13% on average, in the 39 that have several. In rev-vdW-DF2 the change between 92 like pairs was off by 14 kJ/mol (81% of its mean size), with the right sign in 40 of the 53 changes of 10 kJ/mol or more.", "On 29, the kelvins at which a measured pressure is reached were off by 8%, 12%, 8% and 12%, in that order of methods, and the pressures by a mean 1.0, 1.6, 1.0 and 1.7 powers of ten. For the 16 metal-organics, hypothetical packings included, log10 of the calculated pressure over the measured one averaged +1.2, +1.9, +0.1 and +2.4, and 9 M(acac)3's entropies of sublimation were 12 to 20% too high, which r²SCAN+rVV10's high enthalpies offset.", "Hypothetical packings were off by 24% in 25 enthalpies and 15% in 6 temperatures, in rev-vdW-DF2. The worst temperature, ZrBr4's, was off by -44%.", "A second DFT program, our DFT code, repeated 44 early crystals' static energies on the same structures. It differed by a mean 1.5% in r²SCAN+rVV10, but was always lower in rev-vdW-DF2: by 4 to 7% for compounds with carbon, and by up to 18% for halides.", "In small crystals, 680 eV (six tested) or finer grids (five) moved the static energies by 0.6% at most. Another 3 Å on the least vacuum and the mesh's least repeat (eleven) moved them by up to 0.3%, or 2% in SbI3. A larger cell for the vibrations moved six crystals' entropies by up to 1.6%, and their lowest optical modes by up to 7%, but in 39 whose first cell had forces of over 0.04 eV/Å it moved the entropy by up to 6%, and in 17 of those a low mode by 10 to 58%. ", "For a random 30 early molecules of over 35 atoms, a longer search of the gas's shapes, from another seed, gained at most 0.6 kJ/mol (0.3% of the static energy). "], "spin": {"net_unpaired_electrons": "0", "about": "No other spin of the crystal's own molecule was calculated."}, "sublimation": [{"change": "Nb(NtBu)(NMe2)3, crystal → Nb(NtBu)(NMe2)3, gas", "static_energy_kJ_per_mol": {"rev-vdW-DF2": 101.1, "r²SCAN-D4": 91.9, "r²SCAN+rVV10": 105.6, "PBE0-D4": 85.4, "range": "20.2 kJ/mol, 21% of their mean size"}, "enthalpy_at_298_K_kJ_per_mol": {"rev-vdW-DF2": 96.6, "r²SCAN-D4": 87.4, "r²SCAN+rVV10": 101.1, "PBE0-D4": 80.9, "range": "20.2 kJ/mol, 22% of their mean size"}, "entropy_at_298_K_and_1_bar_J_per_mol_K": 220, "zero_point_change_kJ_per_mol": -3.2}], "vapour_pressure_over_the_crystal": {"°C": [25, 75, 125], "log10_Pa": {"r²SCAN-D4": [1.2, 3.4, 5.0], "r²SCAN+rVV10": [-1.2, 1.3, 3.2], "PBE0-D4": [2.3, 4.4, 5.9]}, "K_at_which_it_is_133_Pa_(1_Torr)": {"rev-vdW-DF2": 351, "r²SCAN-D4": 317, "r²SCAN+rVV10": 368, "PBE0-D4": 294, "range": "74 K, 22% of their mean size"}}, "parts_of_the_first_static_energy_kJ_per_mol": {"parting_the_rigid_molecules_in_rev-vdW-DF2": 102.3, "their_relaxing_in_the_gas_in_rev-vdW-DF2": -1.2, "the_D4_term_of_r²SCAN-D4": 58.7, "the_D4_term_of_PBE0-D4": 94.7}, "in_rev-vdW-DF2": {"mean_bonds_Å": {"measured": {"Nb–N": 1.932}, "relaxed_crystal": {"Nb–N": 1.957}, "gas": {"Nb–N": 1.956}}, "crystal": {"density_g_per_cm3": 1.288, "short_contacts_between_molecules_Å": {"C···H": 2.98, "H···H": 2.41, "N···H": 2.89}, "lowest_optical_modes_at_Γ_cm-1": "37 37 41 41 44 47 47 58 58 68 69 69", "space_group": "R-3", "hall_symbol": "-R 3", "cell_Å_and_degrees": [11.196, 11.196, 21.115, 90.0, 90.0, 120.0], "fractional_sites": "Nb 0.3333 0.6667 0.8405; N 0.3333 0.6667 0.9248; N 0.8254 0.8333 0.1436; C 0.8204 0.7858 0.0790; C 0.6990 0.7445 0.1779; C 0.4037 0.8159 0.0175; C 0.3333 0.6667 0.9932; H 0.5864 0.1826 0.3878; H 0.7388 0.7902 0.0509; H 0.4652 0.0107 0.4114; H 0.6089 0.7430 0.1548; H 0.7061 0.7819 0.2266; H 0.6776 0.6365 0.1794; H 0.5114 0.8738 0.0009; H 0.4031 0.8182 0.0697; H 0.3492 0.8684 0.9998"}, "gas": {"Nb(NtBu)(NMe2)3": {"search": "The learned potential OrbMol-v2 relaxed 32 shaken starts, with any groups turned, and no other isomer tried. DFT relaxed the shape that it has in the crystal's start, and the potential's lowest. They ended within 0.3 kJ/mol.", "ligand_atoms_at_bonding_distance": "Nb has 4 N", "dipole_D": 0.94, "symmetry_within_0.3_Å": {"symmetry_number": 3, "is_chiral": true}, "lowest_modes_cm-1": "19 46 46 58 66 66 82 82 99 139 139 157", "structure_Å": "Nb -0.159 -0.246 0.277; N 0.544 0.840 -0.945; N -0.826 -1.904 -0.654; N -1.680 0.716 1.183; N 1.276 -0.714 1.612; C -1.814 -2.729 0.021; C -0.547 -2.385 -1.995; C -2.124 0.243 2.483; C -2.378 1.924 0.781; C 1.100 -1.900 2.432; C 2.568 -0.091 1.835; C 2.517 2.158 -1.481; C 1.214 0.976 -3.280; C 0.211 2.958 -2.096; C 1.113 1.721 -1.937; H -2.046 -2.337 1.026; H -1.460 -3.774 0.142; H -2.770 -2.763 -0.542; H -0.157 -3.424 -1.973; H 0.201 -1.748 -2.482; H -1.463 -2.394 -2.622; H -1.565 -0.656 2.797; H -3.203 -0.019 2.477; H -1.971 1.010 3.270; H -3.473 1.751 0.719; H -2.027 2.260 -0.202; H -2.219 2.746 1.510; H 0.130 -2.387 2.233; H 1.136 -1.658 3.515; H 1.889 -2.655 2.233; H 2.687 0.215 2.895; H 2.676 0.801 1.205; H 3.401 -0.787 1.601; H 2.456 2.695 -0.521; H 2.977 2.827 -2.225; H 3.167 1.280 -1.349; H 1.859 0.090 -3.178; H 1.640 1.631 -4.057; H 0.217 0.645 -3.609; H -0.795 2.656 -2.425; H 0.629 3.651 -2.844; H 0.120 3.490 -1.137"}}}, "run_times": ["r²SCAN single point on a molecule, to choose its spin, in VASP (42 atoms): 65 s on 16 vCPUs (AMD EPYC).", "rev-vdW-DF2 relaxation of a crystal and its cell in VASP (84 atoms): 395 s on 16 vCPUs (AMD EPYC).", "rev-vdW-DF2 force constants of a crystal by finite differences in VASP, 6 runs (336 atoms): 2,185 to 4,281 s each on 32 vCPUs (AMD EPYC, Intel Xeon).", "phonons and free energies from the force constants, in Phonopy (84 atoms): 3 s on 4 vCPUs (AMD EPYC).", "single points on a crystal, up to r²SCAN+rVV10, in VASP (84 atoms): 221 s on 16 vCPUs (AMD EPYC).", "single points on a crystal, up to PBE0, in VASP (84 atoms): 1,215 s on 16 vCPUs (AMD EPYC).", "rev-vdW-DF2 single point on a molecule in its crystal's shape, in VASP (42 atoms): 123 s on 16 vCPUs (AMD EPYC).", "a search of a molecule's shapes, with the learned potential OrbMol-v2 (42 atoms): 157 s on 8 vCPUs (AMD EPYC).", "rev-vdW-DF2 relaxation of a molecule in VASP, 2 runs (42 atoms): 506 to 736 s each on 16 vCPUs (AMD EPYC, Intel Xeon).", "rev-vdW-DF2 force constants of a molecule by finite differences in VASP, 3 runs (42 atoms): 1,317 to 1,655 s each on 16 vCPUs (AMD EPYC, Intel Xeon).", "single points on a molecule, up to r²SCAN+rVV10, in VASP (42 atoms): 591 s on 16 vCPUs (AMD EPYC).", "single points on a molecule, up to PBE0, in VASP (42 atoms): 296 s on 16 vCPUs (AMD EPYC)."]}